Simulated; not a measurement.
{"material": "amorphous SiO₂/largely crystalline HfO₂ with an oxide layer of 75% Ba and 25% Ca", "family": "dipole layers between amorphous silica and largely crystalline hafnia", "design": {"dopant": "Ca", "codopant": "Ba", "share": 75}, "added_cations_1e14_per_cm2": {"Ba": 5.44, "Ca": 1.81}, "method": "Learned potentials made this structure. NEP89 quenched the two films, and PET-MAD relaxed them, and then, with every mass set to 25 u, melted the middle of the stack at 5000 K, held it at 3200 K for 4.5 ps, cooled it to 1400 K in 9 ps and then to 100 K, and relaxed it. r²SCAN at 500 eV (PAW, Γ point, dipole correction) then relaxed it for up to 12 steps, towards 0.12 eV/Å. Atoms tagged 0 stayed where the potentials put them, and those tagged 2 moved as one body. The undoped stacks' and crystalline oxides' values were calculated beforehand in the DFT code, with the same PAW files. A threshold shift is the vacuum step of a blank, which is the same stack with a layer of HfO₂, less this stack's.", "check_against_measurements": "This method missed its check: for six elements, differences between mean shifts were 0.32 V off, where 0.25 was allowed and predicting no change gives 0.44. That supports a large change's direction, and not its size. The other quantities are unchecked. No measured shift was compared for Ba. No measured shift was compared for Ca.", "limits": "There is no silicon channel, gate metal or fixed charge, and the layer was put at the interface by hand. The potentials have no explicit long-range electrostatics. PET-MAD's energies favour large dipoles more than r²SCAN's do, so it probably exaggerates differences between layers. The slab's free faces can set its gap. The melt's height is fixed by an assumed volume for each oxide, which the added thickness mostly repeats.", "note": "This is one small glass. Its step scatters from glass to glass by 0.6 to 1.2 V, depending on the layer, so only the mean of many is a prediction. A state's shares are as the DFT code divides it among the atoms, and another division would give other shares.", "zero_of_the_shifts": "The blank only adds HfO₂ to HfO₂, which should shift nothing, yet its vacuum step lies 0.26 ± 0.05 V from that of the stack with no layer, for an unknown cause. So the zero of these shifts is unsure by about that much, and those from the blank were mostly more negative than the measured ones.", "threshold_shift_of_all_cells_V": {"mean": -1.33, "standard_error": 0.085, "cells": 128, "mean_from_the_stack_with_no_layer": -1.065}, "r2SCAN": {"vacuum_step_hafnia_less_silica_eV": -0.179, "slab_gap_eV": 4.026, "highest_filled_state_shares": {"O": 0.95, "Si": 0.0, "Hf": 0.05, "Ba": 0.0, "Ca": 0.0}, "lowest_empty_state_shares": {"O": 0.55, "Si": 0.04, "Hf": 0.08, "Ba": 0.32, "Ca": 0.02}, "threshold_shift_V": -0.992, "largest_force_left_eV_per_angstrom": 0.084, "dopants": {"Ba": {"effective_coordination_number": 5.75, "oxygen_bond_angstrom": 2.76, "share_of_its_oxygens_on_Si": 0.59, "share_of_its_oxygens_on_Hf": 0.5}, "Ca": {"effective_coordination_number": 4.76, "oxygen_bond_angstrom": 2.349, "share_of_its_oxygens_on_Si": 0.67, "share_of_its_oxygens_on_Hf": 0.33}}, "Si_O_Si_bridges": 42, "oxygens_on_one_Si": 12, "O_O_bonds": 0}, "structure_from_the_learned_potentials": {"cell_angstrom": [10.5, 10.5, 29.0], "elements": "O O O O O Si Si O O O O O O O Si O O Si O O O Si Si Si Si O O Si O O O Si O Si O O O O O O O Si O O O Si O Si O O Si Si O O Si O Si O O Si Si O O O Si O Si O O Si O Si Hf Hf Hf Hf Hf O O O O Hf O O Hf O Hf Hf Hf O O O O Hf O Hf O O O O O O O O O O O O O O O Hf Hf O Hf O Hf O O O Hf O Hf O O O O Hf O Hf O Hf Hf Hf O O O O O O O O O Hf O O O O O O Ba O O Ba Ba Ba Ba Ca Ca Ba", "tags": "1110111100111110000111101000101100000110110110000100000100101100011000012121212121222121221112221112222122112112122122121111221111112122122122111111111111111111", "positions_angstrom": [[1.575, 6.118, 14.929], [2.428, 7.602, 10.427], [2.287, 4.451, 9.818], [6.349, 4.383, 5.602], [6.88, 9.001, 9.094], [3.4, 7.459, 11.782], [3.053, 5.767, 14.252], [3.208, 8.76, 12.726], [3.03, 7.819, 5.954], [0.044, 4.913, 8.332], [0.048, 0.49, 9.523], [9.712, 1.449, 11.809], [8.016, 0.627, 9.984], [6.328, 2.846, 12.628], [0.452, 7.315, 15.163], [4.617, 9.996, 6.122], [5.6, 1.878, 5.608], [1.66, 4.864, 8.388], [2.139, 3.711, 7.356], [3.027, 6.122, 12.642], [4.964, 7.434, 11.287], [5.479, 3.412, 11.424], [2.51, 8.919, 9.343], [7.954, 4.515, 5.866], [6.213, 6.46, 10.824], [3.749, 8.804, 8.303], [10.024, 2.492, 7.288], [2.183, 3.877, 5.735], [2.627, 10.106, 10.379], [4.959, 3.397, 7.681], [7.529, 6.669, 11.686], [0.632, 2.018, 12.558], [3.728, 3.622, 5.305], [8.817, 10.15, 6.002], [9.662, 0.844, 5.27], [1.021, 2.878, 5.14], [1.15, 9.013, 8.3], [5.884, 2.553, 10.085], [6.422, 6.507, 9.203], [2.187, 6.271, 7.793], [0.103, 3.203, 13.45], [2.743, 3.031, 10.482], [5.723, 0.973, 8.081], [9.335, 8.807, 9.98], [0.4, 8.373, 13.958], [6.803, 7.678, 8.153], [1.872, 5.429, 5.327], [10.202, 9.527, 8.784], [5.679, 7.827, 6.984], [9.501, 6.679, 15.487], [5.149, 3.364, 6.053], [10.038, 2.383, 5.66], [9.385, 9.998, 7.503], [8.171, 4.303, 7.481], [5.798, 0.552, 6.498], [3.47, 2.086, 9.354], [9.48, 3.697, 8.229], [8.848, 3.365, 5.12], [1.296, 0.772, 13.334], [4.233, 8.568, 6.789], [7.823, 9.524, 10.319], [9.244, 2.975, 9.681], [7.244, 10.468, 6.119], [8.555, 5.945, 5.349], [9.135, 7.288, 6.069], [1.465, 2.421, 11.201], [4.991, 2.236, 8.778], [8.223, 7.359, 7.428], [0.26, 7.228, 6.246], [1.817, 6.752, 6.282], [8.934, 8.699, 5.267], [9.407, 1.405, 10.209], [0.892, 1.37, 23.444], [10.135, 4.809, 19.74], [3.486, 3.121, 22.359], [0.676, 8.202, 18.454], [8.734, 6.62, 22.336], [3.565, 3.122, 20.146], [2.37, 4.869, 22.064], [5.953, 3.382, 19.38], [7.615, 4.871, 22.051], [7.654, 2.885, 18.506], [4.857, 3.125, 23.833], [7.299, 10.115, 23.869], [6.151, 1.369, 23.455], [6.591, 8.742, 18.86], [3.487, 6.622, 22.356], [4.865, 7.038, 16.794], [8.732, 10.12, 22.335], [2.043, 3.118, 23.88], [5.183, 8.99, 16.02], [4.038, 10.161, 20.17], [6.878, 6.555, 16.839], [6.152, 4.87, 23.453], [10.101, 3.12, 23.811], [0.896, 4.868, 23.446], [4.149, 1.184, 17.667], [3.877, 3.164, 11.645], [3.567, 6.629, 20.294], [4.896, 1.377, 21.874], [4.897, 8.371, 21.872], [7.3, 6.62, 23.867], [2.042, 6.621, 23.873], [8.878, 10.418, 20.216], [7.616, 8.37, 22.048], [10.143, 1.374, 21.854], [8.858, 3.078, 20.203], [0.781, 6.223, 18.87], [10.144, 8.374, 21.856], [3.486, 4.288, 14.647], [4.177, 5.298, 17.721], [6.153, 8.368, 23.451], [8.424, 4.993, 16.101], [7.3, 3.122, 23.869], [0.895, 8.371, 23.444], [0.888, 10.129, 19.054], [3.485, 10.124, 22.356], [4.856, 10.124, 23.828], [7.246, 3.172, 16.552], [2.041, 10.121, 23.877], [4.7, 1.52, 19.539], [9.199, 8.316, 18.201], [8.097, 10.089, 18.41], [9.971, 3.839, 16.174], [10.102, 6.622, 23.81], [4.856, 6.622, 23.832], [9.187, 1.403, 18.091], [7.691, 6.887, 18.755], [7.656, 10.338, 16.409], [4.733, 8.272, 19.765], [8.889, 6.454, 20.268], [4.561, 4.913, 19.663], [8.733, 3.121, 22.336], [10.43, 1.294, 19.736], [2.368, 1.373, 22.061], [10.144, 4.869, 21.858], [0.73, 3.132, 19.233], [2.371, 8.374, 22.063], [4.894, 4.875, 21.873], [6.572, 1.017, 18.626], [10.1, 10.126, 23.81], [7.615, 1.37, 22.058], [5.979, 6.424, 19.608], [5.67, 0.322, 16.516], [1.017, 8.148, 16.509], [4.094, 6.807, 14.986], [5.706, 4.947, 11.091], [3.73, 8.096, 18.062], [5.186, 1.127, 14.852], [7.229, 9.429, 11.783], [7.476, 7.859, 14.014], [8.499, 4.913, 18.301], [7.459, 4.945, 14.398], [8.615, 4.354, 12.23], [1.943, 3.963, 16.894], [4.874, 0.164, 11.846], [9.253, 1.643, 15.313], [1.05, 9.449, 12.023], [5.618, 3.407, 14.738], [2.749, 9.717, 15.124]]}, "structure_after_r2SCAN": {"cell_angstrom": [10.5, 10.5, 29.0], "elements": "O O O O O Si Si O O O O O O O Si O O Si O O O Si Si Si Si O O Si O O O Si O Si O O O O O O O Si O O O Si O Si O O Si Si O O Si O Si O O Si Si O O O Si O Si O O Si O Si Hf Hf Hf Hf Hf O O O O Hf O O Hf O Hf Hf Hf O O O O Hf O Hf O O O O O O O O O O O O O O O Hf Hf O Hf O Hf O O O Hf O Hf O O O O Hf O Hf O Hf Hf Hf O O O O O O O O O Hf O O O O O O Ba O O Ba Ba Ba Ba Ca Ca Ba", "tags": "1110111100111110000111101000101100000110110110000100000100101100011000012121212121222121221112221112222122112112122122121111221111112122122122111111111111111111", "positions_angstrom": [[1.314, 6.08, 14.627], [2.378, 7.623, 10.338], [2.29, 4.433, 9.812], [6.349, 4.383, 5.602], [6.886, 9.0, 9.087], [3.308, 7.469, 11.705], [2.812, 5.715, 14.015], [3.069, 8.735, 12.679], [3.03, 7.819, 5.954], [0.044, 4.913, 8.332], [0.051, 0.501, 9.51], [9.742, 1.447, 11.794], [8.025, 0.649, 9.942], [6.434, 2.809, 12.548], [0.21, 7.282, 14.888], [4.617, 9.996, 6.122], [5.6, 1.878, 5.608], [1.66, 4.864, 8.388], [2.139, 3.711, 7.356], [2.862, 6.079, 12.42], [4.895, 7.441, 11.269], [5.575, 3.419, 11.376], [2.502, 8.951, 9.32], [7.954, 4.515, 5.866], [6.164, 6.501, 10.788], [3.749, 8.804, 8.303], [10.024, 2.492, 7.288], [2.183, 3.877, 5.735], [2.613, 10.14, 10.347], [4.959, 3.397, 7.681], [7.504, 6.813, 11.571], [0.662, 2.062, 12.524], [3.728, 3.622, 5.305], [8.817, 10.15, 6.002], [9.662, 0.844, 5.27], [1.021, 2.878, 5.14], [1.15, 9.013, 8.3], [5.959, 2.616, 10.013], [6.349, 6.501, 9.161], [2.187, 6.271, 7.793], [0.156, 3.317, 13.316], [2.798, 3.028, 10.477], [5.723, 0.973, 8.081], [9.323, 8.835, 9.99], [0.176, 8.378, 13.723], [6.803, 7.678, 8.153], [1.872, 5.429, 5.327], [10.202, 9.527, 8.784], [5.679, 7.827, 6.984], [9.267, 6.617, 15.166], [5.149, 3.364, 6.053], [10.038, 2.383, 5.66], [9.385, 9.998, 7.503], [8.171, 4.303, 7.481], [5.798, 0.552, 6.498], [3.508, 2.075, 9.353], [9.48, 3.697, 8.229], [8.848, 3.365, 5.12], [1.234, 0.812, 13.364], [4.233, 8.568, 6.789], [7.802, 9.558, 10.315], [9.259, 2.99, 9.686], [7.244, 10.468, 6.119], [8.555, 5.945, 5.349], [9.135, 7.288, 6.069], [1.546, 2.349, 11.179], [5.015, 2.24, 8.773], [8.223, 7.359, 7.428], [0.26, 7.228, 6.246], [1.817, 6.752, 6.282], [8.934, 8.699, 5.267], [9.41, 1.417, 10.202], [0.638, 1.347, 23.09], [9.868, 4.771, 19.404], [3.232, 3.097, 22.005], [0.373, 8.14, 18.197], [8.481, 6.597, 21.981], [3.294, 3.089, 19.784], [2.116, 4.845, 21.709], [5.683, 3.337, 19.048], [7.361, 4.848, 21.697], [7.383, 2.846, 18.178], [4.603, 3.101, 23.478], [7.045, 10.091, 23.515], [5.897, 1.345, 23.101], [6.33, 8.729, 18.55], [3.233, 6.598, 22.002], [4.632, 6.987, 16.519], [8.479, 10.096, 21.98], [1.79, 3.094, 23.526], [5.001, 8.96, 15.686], [3.771, 10.139, 19.821], [6.655, 6.557, 16.54], [5.898, 4.846, 23.098], [9.848, 3.096, 23.456], [0.642, 4.844, 23.091], [3.882, 1.112, 17.305], [3.965, 3.165, 11.611], [3.297, 6.604, 19.932], [4.643, 1.353, 21.519], [4.643, 8.347, 21.518], [7.046, 6.597, 23.512], [1.788, 6.597, 23.518], [8.614, 10.396, 19.865], [7.362, 8.346, 21.694], [9.89, 1.35, 21.5], [8.602, 3.036, 19.853], [0.522, 6.147, 18.508], [9.89, 8.351, 21.502], [3.224, 4.236, 14.411], [3.94, 5.25, 17.38], [5.899, 8.344, 23.096], [8.132, 4.982, 15.828], [7.046, 3.098, 23.514], [0.642, 8.348, 23.089], [0.606, 10.107, 18.672], [3.231, 10.1, 22.001], [4.602, 10.1, 23.473], [6.953, 3.155, 16.24], [1.787, 10.097, 23.522], [4.432, 1.489, 19.182], [8.925, 8.281, 17.866], [7.85, 10.057, 18.07], [9.643, 3.786, 15.843], [9.849, 6.598, 23.456], [4.602, 6.598, 23.478], [8.915, 1.374, 17.738], [7.423, 6.872, 18.454], [7.436, 10.287, 16.049], [4.469, 8.257, 19.427], [8.663, 6.445, 19.923], [4.288, 4.876, 19.33], [8.479, 3.098, 21.982], [10.161, 1.279, 19.384], [2.114, 1.349, 21.706], [9.89, 4.845, 21.504], [0.464, 3.1, 18.882], [2.117, 8.35, 21.708], [4.64, 4.851, 21.518], [6.303, 0.977, 18.265], [9.846, 10.102, 23.455], [7.361, 1.346, 21.703], [5.698, 6.404, 19.253], [5.458, 0.295, 16.19], [0.738, 8.069, 16.266], [3.834, 6.757, 14.756], [5.747, 4.975, 11.126], [3.48, 8.098, 17.704], [5.003, 1.105, 14.518], [7.174, 9.546, 11.768], [7.235, 7.962, 13.949], [8.22, 4.884, 17.996], [7.138, 5.015, 14.155], [8.684, 4.596, 12.195], [1.615, 3.934, 16.545], [4.779, 0.22, 11.966], [8.928, 1.62, 14.903], [0.961, 9.527, 11.934], [5.379, 3.432, 14.509], [2.487, 9.693, 15.119]]}, "run_times": ["melt and quench of 2 cells with the learned potential PET-MAD, 64 runs (160 atoms): 2,040 to 4,809 s each on 4 vCPUs (AMD EPYC, Intel Xeon).", "r²SCAN relaxation, 128 runs (160 atoms): 93 to 1,182 s each on 16 vCPUs (AMD EPYC, Intel Xeon).", "HSE06 single point, 4 runs (160 atoms): 399 to 710 s each on 16 vCPUs (AMD EPYC, Intel Xeon)."]}